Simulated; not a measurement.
{"formula": "K2RuO3", "space_group": "P6_3/m", "property": "magnetic ground state among collinear orders", "method": {"name": "r²SCAN", "program": "dft", "known_error": "On insulators without a U in our tests, it told rightly whether a magnet has a net moment or is an antiferromagnet in 124 of 135, missed measured ordered moments by 0.4 μB on average, and gave an order to 9 of 22 that really have none. Its competing phases and elements may have used any of our builds. Put on one zero, their energies agreed within 0.13 meV per atom in nine of ten, but about one magnetic run in fifty ended in another state."}, "notes": ["The moments are spins alone, and a site's is that within a sphere whose radius is about 0.4 of its atom's shortest bond. That holds only a third to three quarters of a 4d or 5d ion's spin."], "caution": "Some of these results are doubtful; see the notes after them.", "structure": {"cell": {"a": 6.381, "c": 7.197}, "sites": [["K", "2b", 0, 0, 0], ["K", "2c", "1/3", "2/3", 0.25], ["Ru", "2d", "2/3", "1/3", 0.25], ["O", "6h", 0.3595, 0.1016, 0.25]], "relaxed_in": "r²SCAN", "starting_structure": "a calculated one from the Open Quantum Materials Database"}, "values": {"magnetic_order": "antiferromagnetic", "kind_of_order_is_decided_in_this_method": true, "net_moment_μB_per_formula_unit": 0.0, "site_moments_μB": {"Ru": [0.88, -0.88], "O": [0.18, -0.18]}, "list_of_orders": [{"order": "the ground state's order (spins opposed in all of the Ru–Ru pairs at 5.15 Å and none at 6.38 Å)", "energy_meV_per_magnetic_atom": -1.4}, {"order": "spins opposed in 1/3 of the Ru–Ru pairs at 5.15 Å and 2/3 at 6.38 Å", "energy_meV_per_magnetic_atom": -1.0}, {"order": "spins opposed in half of the Ru–Ru pairs at 5.15 Å and 2/3 at 6.38 Å", "energy_meV_per_magnetic_atom": -0.9}, {"order": "spins opposed in half of the Ru–Ru pairs at 5.15 Å and none at 6.38 Å", "energy_meV_per_magnetic_atom": -0.8}, {"order": "parallel spins", "energy_meV_per_magnetic_atom": 0}]}, "ground_state": {"method": "r²SCAN", "program": "dft", "energy_above_hull_meV_per_atom": 21}, "notes_on_the_results": {"notes": ["By their coarse meshes of k-points, the list's energies can be several meV off.", "The crystal's relaxation began in space group P-3 with 12 atoms in the primitive cell, and ended within 0.03 Å of the higher symmetry of space group P6_3/m.", "Spins are opposed in all of the Ru–Ru pairs at 5.15 Å and in none at 6.38 Å. The spins form alternating (001) layers, 3.6 Å apart.", "This is the lowest state found from seven collinear starts. The list's distances and energies, per Ru, are from rougher runs with fewer k-points, on the structure relaxed from parallel spins. With the two compared states relaxed and with the full k-points, this state lies 1.4 meV per Ru below parallel spins. The list leaves out further states, from −0.6 up.", "Without a U, the gap in r²SCAN of a compound with moments on an open d shell can be several times too narrow.", "The ground state leaves out spin–orbit coupling, which is strong on Ru, and can change or remove the moments, and with them the order and any gap."]}}